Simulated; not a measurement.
{"formula": "Na3SbS4", "space_group": "P-42_1c", "property": "the electronic and static permittivities, Born charges and optical vibrations at Γ", "method": {"name": "the dielectric response, starting from the crystal as relaxed in PBE", "program": "our DFT code", "run_in": "PBE", "as_run": ["Our DFT code calculated the response to a field and the vibrations at Γ by perturbation theory in PBE, for the relaxed crystal."], "by_quantity": ["birefringence: PBE, of the electrons alone, at long wavelengths; in size", "refractive index: PBE, of the electrons alone, at long wavelengths"], "in_general": "Perturbation theory gives the electronic permittivity and, except in most magnets, the Born charges. Where it can't take the ground state's functional, another stands in. Harmonic vibrations give the ions' part. Against measurements, r²SCAN's electronic permittivity was typically 5% off (HSE06's 2%), at worst 31% high or 66% low, and the top frequency 3%. Across 120 crystals, r²SCAN's static permittivity was typically 4% off below 20, and 21% above. Our DFT code gives the electrons' response and force constants. A repeat uses VASP. Our own scripts take slopes where runs give only forces or Berry phases, impose symmetry and sum rules, find the modes, and apply Gonze and Lee's formulas."}, "notes": ["Our DFT code calculated the response to a field and the vibrations at Γ by perturbation theory in PBE, for the relaxed crystal."], "values": {"electronic_permittivity": 4.64, "static_permittivity": 15.9, "refractive_index": 2.153, "birefringence": 0.013, "lowest_optical_vibration_at_Γ_in_cm⁻¹": 20, "highest_vibration_at_Γ_without_the_longitudinal_shift_in_cm⁻¹": 373, "highest_vibration_at_Γ_with_the_longitudinal_shift_in_cm⁻¹": 381}, "structure": {"cell": {"a": 7.228, "c": 7.386}, "sites": [["Na", "2a", 0, 0, 0], ["Na", "4d", 0, 0.5, 0.0787], ["Sb", "2b", 0, 0, 0.5], ["S", "8e", 0.1706, 0.208, 0.3178]], "relaxed_in": "PBE", "starting_structure": "a measured one from the Crystallography Open Database"}, "notes_on_the_results": {"notes": ["Electronic permittivity ε∞, with the ions held: 4.65 in the plane of a and b and 4.60 along c, with a mean of 4.64. Well below the gap and above the vibrations, the mean gives a refractive index of 2.153, and the birefringence is 0.013, with the lower index for a field along c.", "Born charges in e, as means over directions: Na1 +1.29 (principal values +1.18, +1.18 and +1.52), Na2 +1.22 (principal values +1.09, +1.12 and +1.45), Sb +2.99, S −1.68 (principal values −2.13, −1.47 and −1.44).", "Static permittivity, with the ions free and the cell held: 16.5 in the plane of a and b and 14.6 along c, with a mean of 15.9. Of the 11.2 that the ions add to the mean, 4.63 comes from the vibration at 49 cm⁻¹ (kinetic energy 83% Na), 1.79 from that at 59 cm⁻¹ (84% Na) and 1.58 from that at 182 cm⁻¹ (63% S and 29% Na). The polar vibrations' mean frequency, weighted by what each adds and taken over inverse squares, is 63 cm⁻¹.", "Optical vibrations at Γ, without the longitudinal shift, run from 20 to 373 cm⁻¹, and number 45. The lowest one's kinetic energy is 57% Na and 39% S, and the highest one's 72% S and 26% Sb. With the field that a long polar wave brings, the highest frequency in any direction is 381 cm⁻¹."]}, "run_times": {"this_calculation": ["Our DFT code, PBE DFPT Γ-point phonons, permittivity and Born charges with their ground state (16 atoms, 36 k-points, 6×6×6 k-mesh for the field's response in a reduced basis): 2.1 min on 16 vCPUs (AMD EPYC)."]}}